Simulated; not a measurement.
{"formula": "MgMnPdPt", "space_group": "I-4m2", "property": "plasma frequency and Fermi velocity", "method": {"name": "r²SCAN", "program": "The DFT code and BoltzTraP2 26.3.1", "known_error": "In our tests on 28 metals, its plasma frequencies missed the measured ones by 13% in the median and were mostly too high, most of all in the magnets Fe and FeSn, at 1.7 and 2.6 times the measured."}, "notes": ["BoltzTraP2 interpolated the bands from 390 irreducible k-points. The sums over the Fermi surface are at 300 K, without spin–orbit coupling. The plasma frequency is Drude's, unscreened. All electrons are taken to have one mean free path λ, which isn't calculated. Correlations that make electrons heavier are left out.", "These are the figures of the magnetic order that is given, and can change much with that order.", "The remaining notes are on the crystal's structure and ground state.", "r²SCAN can give a metal moments that are too large, or that the real one lacks, and can choose the wrong order."], "caution": "The crystal's structure or ground state is in some doubt; see the notes after the results.", "values": {"plasma_frequency_eV": 3.79, "rms_fermi_velocity_1e5_m_per_s": 6.17, "resistivity_times_mean_free_path_1e-16_ohm_m2": 22.3, "lowest_plasma_frequency_eV": 3.6, "highest_plasma_frequency_eV": 4.13, "resistivity_times_mean_free_path_along_best_axis_1e-16_ohm_m2": 18.7, "resistivity_times_mean_free_path_along_worst_axis_1e-16_ohm_m2": 24.6}, "structure": {"cell": {"a": 4.19, "c": 6.917}, "sites": [["Mg", "2a", 0, 0, 0], ["Mn", "2b", 0, 0, 0.5], ["Pd", "2c", 0, 0.5, 0.25], ["Pt", "2d", 0, 0.5, 0.75]], "relaxed_in": "r²SCAN", "starting_structure": "a calculated one from the Open Quantum Materials Database"}, "ground_state": {"method": "r²SCAN", "program": "dft", "energy_above_hull_meV_per_atom": 24, "magnetic_order": "antiferromagnetic"}, "notes_on_the_results": {"notes": ["The plasma frequency is 3.60 eV in the ab plane and 4.13 along c, with a root mean square of 3.79. On their own k-mesh, these sums have 0.22 states per eV and atom at the Fermi level.", "The resistivity times λ is 24.6 × 10⁻¹⁶ Ω m² in the ab plane and 18.7 along c, with a harmonic mean of 22.3.", "The remaining notes are on the crystal's structure and ground state.", "The crystal's relaxation began in space group F-43m with 4 atoms in the primitive cell, and didn't keep that symmetry.", "Against the structure on which the magnetic orders were first compared, the lowest one's relaxation strains the crystal by up to 10.2%."]}, "run_times": {"this_property": ["r²SCAN single point with band energies, 5 runs (8 atoms, 720 k-points, spin-polarised): from 17 s (bands at 72 k-points) to 40 s (bands at 320 k-points) on 16 vCPUs (AMD EPYC), summing to 2.3 min.", "BoltzTraP2, band interpolation and Boltzmann transport, 3 runs (8 atoms, 12 bands): from 21 s (72 irreducible k-points) to 25 s (390 irreducible k-points) on 4 vCPUs (AMD EPYC), summing to 69 s.", "Together these used 41 vCPU-minutes."]}}